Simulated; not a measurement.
{"formula": "Ca3CoNb2O9", "space_group": "P2_1/c", "property": "electric field gradients and quadrupole couplings", "method": {"name": "r²SCAN+U (U = 2.3 eV on Co)", "program": "dft", "known_error": "In our tests on 74 crystals, none a known magnet or with a U, 83 quadrupole couplings lay typically 10% from the measured ones, but small ones can be far off, and in four salts with nearly degenerate d orbitals Fe's Mössbauer splittings were mostly 1.6 to 3 times too large."}, "notes": ["The gradients are for atoms at rest. Vzz is the tensor's principal value of largest size. A coupling is the size of eQVzz/h, for the isotope's tabulated quadrupole moment Q (Stone, IAEA, INDC(NDS)-0833, 2021). A site's number counts its element's sites in the structure's order.", "The gradients are those of the magnetic state, whose order, uneven filling of the orbitals or slight distortion can give a site a gradient or an asymmetry that the structure's symmetry forbids. Where it makes a site's atoms differ, the largest is given. An NQR line leaves out the hyperfine field of that order, which would split it.", "The remaining notes are on the crystal's structure and ground state.", "In our tests on oxides, the gap in r²SCAN with a U missed measured ones by 0.5 eV on average, and was about as often too wide as too narrow.", "r²SCAN+U can choose the wrong magnetic order, or give one to a crystal that really has none."], "caution": "Some of these results are doubtful; see the notes after them.", "values": {"sites": {"Ca1": {"Vzz_1e21_V_per_m2": -2.2, "asymmetry": 0.11, "isotope": "43Ca", "quadrupole_coupling_size_MHz": 2.17, "highest_NQR_line_MHz": 0.465}, "Ca2": {"Vzz_1e21_V_per_m2": -1.96, "asymmetry": 0.45, "isotope": "43Ca", "quadrupole_coupling_size_MHz": 1.93, "highest_NQR_line_MHz": 0.405}, "Ca3": {"Vzz_1e21_V_per_m2": -2.24, "asymmetry": 0.52, "isotope": "43Ca", "quadrupole_coupling_size_MHz": 2.21, "highest_NQR_line_MHz": 0.461}, "Co1": {"Vzz_1e21_V_per_m2": 9.92, "asymmetry": 0.51, "isotope": "59Co", "quadrupole_coupling_size_MHz": 101, "highest_NQR_line_MHz": 21.0}, "Co2": {"Vzz_1e21_V_per_m2": 9.83, "asymmetry": 0.49, "isotope": "59Co", "quadrupole_coupling_size_MHz": 99.8, "highest_NQR_line_MHz": 20.9}, "Nb1": {"Vzz_1e21_V_per_m2": 1.91, "asymmetry": 0.93, "Vzz_axis": "at 13° to its shortest bond (to O)", "isotope": "93Nb", "quadrupole_coupling_size_MHz": 14.8, "highest_NQR_line_MHz": 2.28}, "Nb2": {"Vzz_1e21_V_per_m2": 2.53, "asymmetry": 0.79, "Vzz_axis": "at 64° to its shortest bond (to O)", "isotope": "93Nb", "quadrupole_coupling_size_MHz": 19.6, "highest_NQR_line_MHz": 3.09}, "O1": {"Vzz_1e21_V_per_m2": 1.46, "asymmetry": 0.89, "isotope": "17O", "quadrupole_coupling_size_MHz": 0.906, "highest_NQR_line_MHz": 0.244}, "O2": {"Vzz_1e21_V_per_m2": 1.67, "asymmetry": 0.76, "isotope": "17O", "quadrupole_coupling_size_MHz": 1.04, "highest_NQR_line_MHz": 0.285}, "O3": {"Vzz_1e21_V_per_m2": -1.46, "asymmetry": 0.64, "isotope": "17O", "quadrupole_coupling_size_MHz": 0.905, "highest_NQR_line_MHz": 0.254}, "O4": {"Vzz_1e21_V_per_m2": -2.06, "asymmetry": 0.8, "isotope": "17O", "quadrupole_coupling_size_MHz": 1.28, "highest_NQR_line_MHz": 0.349}, "O5": {"Vzz_1e21_V_per_m2": 1.63, "asymmetry": 0.39, "isotope": "17O", "quadrupole_coupling_size_MHz": 1.01, "highest_NQR_line_MHz": 0.295}, "O6": {"Vzz_1e21_V_per_m2": -2.02, "asymmetry": 0.72, "isotope": "17O", "quadrupole_coupling_size_MHz": 1.25, "highest_NQR_line_MHz": 0.346}, "O7": {"Vzz_1e21_V_per_m2": -1.87, "asymmetry": 0.62, "isotope": "17O", "quadrupole_coupling_size_MHz": 1.15, "highest_NQR_line_MHz": 0.325}, "O8": {"Vzz_1e21_V_per_m2": 1.86, "asymmetry": 0.81, "isotope": "17O", "quadrupole_coupling_size_MHz": 1.15, "highest_NQR_line_MHz": 0.313}, "O9": {"Vzz_1e21_V_per_m2": -1.52, "asymmetry": 0.87, "isotope": "17O", "quadrupole_coupling_size_MHz": 0.939, "highest_NQR_line_MHz": 0.254}}}, "structure": {"cell": {"a": 9.61, "b": 5.442, "c": 16.605, "beta": 124.26}, "sites": [["Ca", "4e", 0.0484, 0.0154, 0.3998], ["Ca", "4e", 0.2858, 0.5068, 0.772], ["Ca", "4e", 0.3774, 0.0187, 0.0676], ["Co", "2a", 0, 0, 0], ["Co", "2d", 0.5, 0, 0.5], ["Nb", "4e", 0.1754, 0.5039, 0.3393], ["Nb", "4e", 0.3277, 0.5109, 0.1603], ["O", "4e", 0.045, 0.7049, 0.7492], ["O", "4e", 0.1077, 0.5966, 0.4241], ["O", "4e", 0.16, 0.1891, 0.5537], ["O", "4e", 0.188, 0.7019, 0.6196], ["O", "4e", 0.2291, 0.0898, 0.7387], ["O", "4e", 0.2788, 0.2053, 0.4116], ["O", "4e", 0.3782, 0.6922, 0.4093], ["O", "4e", 0.4356, 0.6006, 0.0963], ["O", "4e", 0.4853, 0.2088, 0.2193]], "relaxed_in": "r²SCAN+U (U = 2.3 eV on Co)", "starting_structure": "a calculated one from the Materials Project"}, "ground_state": {"method": "r²SCAN+U", "program": "dft", "energy_above_hull_meV_per_atom": 0, "magnetic_order": "antiferromagnetic"}, "notes_on_the_results": {"notes": ["By Löwdin's projections, Nb1's d orbitals hold 3.10 electrons, and dxy + dx²−y² − (dxz + dyz)/2 − dz² is +0.01, with z along the axis of Vzz; Nb2's d orbitals hold 3.10 electrons, and dxy + dx²−y² − (dxz + dyz)/2 − dz² is +0.04, with z along the axis of Vzz. These counts move charge from anions to cations, so they compare only between sites with like neighbours, and to about 0.03 electron. A positive imbalance makes Vzz more positive, but uneven p orbitals, which aren't counted, often outweigh it.", "Where the asymmetry is near 1, Vzz's sign and axis say little.", "The remaining notes are on the crystal's structure and ground state.", "The electrons with a U may settle in several states, and this is the lowest that a search found in this cell."]}, "run_times": {"this_property": ["r²SCAN+U single point with electric field gradients (60 atoms, 60 k-points, spin-polarised): 3.0 min on 16 vCPUs (AMD EPYC).", "r²SCAN+U single point (60 atoms, 60 k-points, spin-polarised): 6.6 min on 16 vCPUs (AMD EPYC).", "Together these used 2.6 vCPU-hours."]}}